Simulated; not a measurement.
{"formula": "Cu2NiAlS4", "space_group": "C2", "property": "band gap", "method": {"name": "HSE06, without phonons or spin–orbit coupling", "program": "dft", "known_error": "In our tests on 44 magnetic insulators of 3d metals, HSE06 missed the measured gap, mostly an edge of absorption, by 0.7 eV on average, and was usually too wide."}, "notes": ["Whether the gap is direct is judged in the zone of the magnetic cell, which is twice as large as the crystal's primitive cell and folds its bands.", "HSE06 can open a false gap in a magnetic chalcogenide, pnictide or intermetallic compound of V, Cr, Fe, Co or Ni that is really a metal, or make a real gap far too wide: in one of our tests three times the measured one.", "The remaining notes are on the crystal's structure and ground state.", "Without a U, r²SCAN can turn an insulating sulfide or selenide with moments into a metal, as r²SCAN did GaV₄S₈ in our tests, though most such metals had no gap in HSE06 either.", "r²SCAN can give a metal moments that are too large, or that the real one lacks, and can choose the wrong order."], "structure": {"cell": {"a": 11.707, "b": 5.223, "c": 10.432, "beta": 116.58}, "sites": [["Cu", "4c", 0.2484, 0, 0.1255], ["Cu", "4c", 0.2481, 0.4986, 0.3757], ["Ni", "4c", 0.0114, 0.9983, 0.7551], ["Al", "2a", 0, 0.5113, 0], ["Al", "2b", 0, 0.4869, 0.5], ["S", "4c", 0.1216, 0.2375, 0.4311], ["S", "4c", 0.1218, 0.7593, 0.1918], ["S", "4c", 0.1245, 0.257, 0.9394], ["S", "4c", 0.1253, 0.7439, 0.6835]], "relaxed_in": "r²SCAN", "starting_structure": "a calculated one from the Alexandria database"}, "values": {"band_gap_eV": 0.25, "gap_type": "indirect", "least_direct_gap_eV": 0.39}, "ground_state": {"method": "r²SCAN", "program": "dft", "energy_above_hull_meV_per_atom": 32, "band_gap_eV": 0.0, "magnetic_order": "antiferromagnetic"}, "notes_on_the_results": {"notes": ["The remaining notes are on the crystal's structure and ground state.", "The crystal's relaxation began in space group I-42m with 8 atoms in the primitive cell, and didn't keep that symmetry."]}, "run_times": {"this_property": ["HSE06 single point with band energies, 4 runs (32 atoms, 30 k-points, spin-polarised): from 3.4 min (bands at 14 k-points) to 3.7 min (bands at 11 k-points) on 32 vCPUs (AMD EPYC), summing to 14 min.", "PBEsol+U single point, 2 runs (32 atoms, 9 k-points, spin-polarised): 26 to 27 s each on 4 vCPUs (AMD EPYC).", "PBEsol+U search for the lowest filling of the orbitals (32 atoms, 9 k-points, spin-polarised, light settings): 3.2 min on 4 vCPUs (AMD EPYC).", "Together these used 7.9 vCPU-hours."]}}